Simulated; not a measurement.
{"formula": "Ba2CrNbO6", "space_group": "Fm-3m", "property": "infrared spectrum", "method": {"name": "r²SCAN+U (U = 1 eV on Cr), from the harmonic vibrations at Γ and the Born charges, with those charges from Berry phases, and with the electronic permittivity in HSE06", "program": "dft", "known_error": "In our tests of r²SCAN on 200 measured infrared and Raman lines of 41 crystals, half of the frequencies were within 1.6% and nine in ten within 7%, soft ones worst, but no intensity was compared with a measurement; none of those tests was on a magnet."}, "notes": ["In our tests HSE06's electronic permittivity was 5% below the measured one in MnO, and 7 to 25% below PBEsol+U's in four oxides.", "By symmetry, the optical modes are A1g + Eg + 2T2g, seen in Raman spectra alone; 4T1u, seen in infrared spectra alone; and T1g + T2u, seen in neither.", "Only a few kinds of bond are examined in naming a mode's motion, so it may also stretch others.", "The magnetic order has less symmetry than the atoms, and the modes are averaged over its domains, so any splitting that it causes is left out.", "The lines are at their harmonic, transverse frequencies. Stability away from Γ wasn't calculated. Intensities are areas, averaged over directions and for a mole of the formula as it's written. A relative one has the largest as 100, and is null where symmetry forbids the line. Only the main shares of the kinetic energy are given.", "The remaining notes are on the crystal's structure and ground state.", "In our tests on oxides, the gap in r²SCAN with a U missed measured ones by 0.5 eV on average, and was about as often too wide as too narrow.", "r²SCAN+U can choose the wrong magnetic order, or give one to a crystal that really has none."], "structure": {"cell": {"a": 8.06}, "sites": [["Ba", "8c", 0.25, 0.25, 0.25], ["Cr", "4a", 0, 0, 0], ["Nb", "4b", 0.5, 0.5, 0.5], ["O", "24e", 0.2515, 0, 0]], "relaxed_in": "r²SCAN+U (U = 1 eV on Cr)", "starting_structure": "a calculated one from the Alexandria database"}, "values": {"infrared_active_lines": 4, "strongest_line_cm-1": 303, "its_intensity_km_per_mol": 10509, "total_intensity_km_per_mol": 14088, "highest_polar_longitudinal_frequency_cm-1": 706, "lines": [{"frequency_cm-1": 130, "symmetry": "T2g", "relative_intensity": null, "raman_active": true, "kinetic_energy": "Ba 100%"}, {"frequency_cm-1": 160, "symmetry": "T1u", "relative_intensity": 6, "raman_active": false, "kinetic_energy": "Ba 47%, O 21%, Nb 20%"}, {"frequency_cm-1": 177, "symmetry": "T1g", "relative_intensity": null, "raman_active": false, "kinetic_energy": "O 100%"}, {"frequency_cm-1": 303, "symmetry": "T1u", "relative_intensity": 100, "raman_active": false, "kinetic_energy": "O 60%, Nb 26%"}, {"frequency_cm-1": 309, "symmetry": "T2u", "relative_intensity": null, "raman_active": false, "kinetic_energy": "O 100%"}, {"frequency_cm-1": 339, "symmetry": "T1u", "relative_intensity": 0, "raman_active": false, "kinetic_energy": "Cr 63%, Nb 35%"}, {"frequency_cm-1": 420, "symmetry": "T2g", "relative_intensity": null, "raman_active": true, "kinetic_energy": "O 100%"}, {"frequency_cm-1": 497, "symmetry": "T1u", "relative_intensity": 27, "raman_active": false, "kinetic_energy": "O 98%", "motion": "stretches Nb–O and Cr–O"}, {"frequency_cm-1": 534, "symmetry": "Eg", "relative_intensity": null, "raman_active": true, "kinetic_energy": "O 100%", "motion": "stretches Nb–O and Cr–O"}, {"frequency_cm-1": 768, "symmetry": "A1g", "relative_intensity": null, "raman_active": true, "kinetic_energy": "O 100%", "motion": "stretches Nb–O and Cr–O"}]}, "ground_state": {"method": "r²SCAN+U", "program": "dft", "energy_above_hull_meV_per_atom": 0, "magnetic_order": "antiferromagnetic"}, "notes_on_the_results": {"notes": ["The Born charges, as means over directions and each element's atoms, are 2.79 for Ba, 4.13 for Cr, 7.40 for Nb and −2.85 for O. A line's dipole needn't follow from the mean Born charges, since their principal values run from −4.84 to −1.86 for O. A flat surface's strongest phonon polariton, at which the permittivity is −1, lies at 664 cm⁻¹."]}, "run_times": {"this_property": ["r²SCAN+U finite-difference Γ-point phonons with their ground state (20 atoms, 64 k-points, spin-polarised): 2.8 min on 16 vCPUs (Intel Xeon).", "r²SCAN+U single point with Berry-phase polarisation, 5 runs (20 atoms, 100 k-points, spin-polarised): 25 to 69 s each on 4 vCPUs (Intel Xeon), summing to 4.3 min.", "r²SCAN+U single point with Berry-phase polarisation, 8 runs (20 atoms, 100 k-points, spin-polarised): 12 to 48 s each on 16 vCPUs, summing to 4.2 min.", "HSE06 single point (20 atoms, 3×3×3 k-mesh, spin-polarised): 34 s on 16 vCPUs (Intel Xeon).", "HSE06 DFPT permittivity and Born charges with their ground state (20 atoms, 3×3×3 k-mesh, further k-points of its own for the field's response, spin-polarised): 4.3 min on 32 vCPUs (Intel Xeon).", "Together these used 4.6 vCPU-hours."]}}